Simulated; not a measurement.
{"formula": "BaMg2Bi2", "space_group": "P-3m1", "property": "point defect", "of": {"defect": "interstitial H"}, "method": {"name": "DD-RSH-CAM supercell at one k-point, with the atoms held where r²SCAN+rVV10 left them after a search in PBEsol, and corrected for its size", "program": "VASP 6.6.1, with our DFT code for the band gap and the permittivities, and pydefect 0.10.1 for the correction", "known_error": "Hydrogen's levels were 0.13 eV from measured ones on average in eight semiconductors."}, "notes": ["Charges from +1 to −1 were calculated, in a supercell of 50 atoms whose images lie 11.8 Å apart. There, at one mean-value k-point, away from Γ, VASP relaxed ten defect structures with PBEsol, and then, with r²SCAN+rVV10, the best at each charge that the defect held. A relaxation stops, often at its first step in the second functional, once it is predicted to gain under 4 meV more in the first or 8 meV in the second, and that gain is counted. One that runs out of steps may have up to 50 meV left. The size correction (after Kumagai and Oba) uses a static permittivity of 15.5 to 17.2 by axis.", "VASP then ran DD-RSH-CAM on four of the defect's structures and on the perfect cell, with the atoms held. Those are the states that were stable in r²SCAN or might become so, and the hybrid hasn't tested any other charge. The valence-band top is the perfect cell's highest level, moved by r²SCAN's step from its k-point to the true top, and the gap of 1.2 eV is DD-RSH-CAM's by our DFT code. These values leave out spin–orbit coupling, which narrows the ground state's gap by 0.59 eV. DD-RSH-CAM's share of exact exchange falls from 100% at short range to 10% at long range, which is the inverse of the crystal's electronic permittivity, and is half way between at 0.4 Å.", "Only its likeliest places were calculated, so a lower one may have been missed. Only the nearest neighbours are listed, so longer bonds may be left out.", "The remaining notes are on the crystal's structure and ground state.", "The ground state's two gaps alone don't show whether spin–orbit coupling has inverted the bands.", "Without spin–orbit coupling, the gap in r²SCAN+rVV10 of a compound of Pb, Bi or Po can be far wider than the real one, as it is in PbTe and Bi₂Te₃.", "With spin–orbit coupling a gap in r²SCAN+rVV10 is usually too narrow, unless the bands are inverted, so it needn't be nearer the real one than the gap without."], "structure": {"cell": {"a": 4.864, "c": 8.247}, "sites": [["Ba", "1a", 0, 0, 0], ["Mg", "2d", "1/3", "2/3", 0.3778], ["Bi", "2d", "1/3", "2/3", 0.7357]], "relaxed_in": "r²SCAN+rVV10", "starting_structure": "a measured one from the Crystallography Open Database"}, "values": {"host_band_gap_eV": 1.23, "stable_charges": [1, -1], "transition_levels": [{"charges": "+1/-1", "above_valence_band_eV": 0.24, "below_conduction_band_eV": 0.99}]}, "ground_state": {"method": "r²SCAN+rVV10", "program": "our DFT code", "energy_above_hull_meV_per_atom": 0, "magnetic_order": "none"}, "notes_on_the_results": {"notes": ["As the Fermi level rises through the gap, the defect's charge goes from +1 to −1. (+1/−1) lies 0.24 eV above the valence-band top and 0.99 eV below the conduction-band bottom. It takes more than one electron at once (negative U), and there the charge 0 lies 0.23 eV higher by a hydrogen-like estimate.", "Counting from the valence-band top, the study from r²SCAN+rVV10's energies, in HSE06's gap of 1.1 eV, has (+1/−1) at 0.17 eV. That puts (+1/−1) 0.96 eV below HSE06's conduction-band bottom.", "At a charge of +1, it has 1 Bi at 1.92 Å and 1 Mg at 2.08 Å. At a charge of −1, it has 1 Mg at 2.03 Å and 3 Ba at 2.68 Å.", "In r²SCAN+rVV10 the lowest state at a charge of −1 came from the proton's own structure, and lies 0.86 eV below the best from the other starting structures."]}, "run_times": {"this_property": ["Our DFT code, r²SCAN DFPT permittivity and Born charges with their ground state (5 atoms, 196 k-points, 847-point k-mesh for the density and further k-points of its own for the field's response): 58 s on 16 vCPUs (AMD EPYC).", "Our DFT code, RPA@r²SCAN dielectric matrix at one q-point with its ground state (5 atoms, 4 k-points, 705 empty bands, 150 eV screening cutoff): 9 s on 16 vCPUs (AMD EPYC).", "Our DFT code, DD-RSH-CAM single point (5 atoms, 144 k-points): 40 s on 16 vCPUs (AMD EPYC).", "Our DFT code, DD-RSH-CAM's screened stand-in single point with band energies (5 atoms, 144 k-points, bands at 2 k-points): 45 s on 16 vCPUs (AMD EPYC).", "Our DFT code, r²SCAN single point, 2 runs (5 atoms): 4 s (75 k-points) and 6 s (288 k-points) on 4 vCPUs (AMD EPYC).", "Our DFT code, r²SCAN single point with band energies, 4 runs (5 atoms): from 5 s (75 k-points, bands at 12 k-points) to 8 s (75 k-points, bands at 68 k-points) on 4 vCPUs (AMD EPYC), summing to 26 s.", "Our DFT code, HSE06 single point with band energies (5 atoms, 144 k-points, bands at 2 k-points): 38 s on 16 vCPUs (AMD EPYC).", "Our DFT code, r²SCAN DFPT Γ-point phonons, permittivity and Born charges with their ground state (5 atoms, 196 k-points, 847-point k-mesh for the density and further k-points of its own for the field's response): 57 s on 16 vCPUs (AMD EPYC).", "pydefect, finite-size charge corrections, 15 runs: 2 s each on 4 vCPUs, summing to 30 s.", "Its runs, timed or not, include those on the perfect crystal, and the semilocal search for the defect's structures."]}}